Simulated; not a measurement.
{"material": "amorphous Si₂₂As₈Te₇₀", "family": "selector and phase-change alloys", "design": {"base": "Te", "second": "Si", "second_percent": 22, "third": "As", "third_percent": 8, "fourth": null, "fourth_percent": 0}, "nominal_atomic_percent": {"As": 8.0, "Si": 22.0, "Te": 70.0}, "method": "One cell of this glass, which learned potentials quenched from the melt and DFT then relaxed. One cell's values scatter about the glass's. The melts were cooled under a load, which was chosen to bring six trial glasses near their measured densities. So fast a quench leaves more disorder than a real glass has, and the composition may really crystallise or unmix. VASP then calculated the cells in r²SCAN+rVV10 at one k-point, without spin. A cell counts as relaxed if no force is over 0.15 eV/Å. A learned potential proposes how the ions follow a strain or a field, and directions in which it slides are pinned. That can leave one cell's modulus a fifth too high. The moduli are Voigt's averages, an upper bound. Neighbours are counted within 0.4 Å of the sum of their covalent radii but not across four-membered rings, and their means are over the atoms. The mean bond length averages each kind of bond's median. The formation energy is from the elements' crystals and molecules, whose runs had their own cutoff and k-meshes, with no correction. The electrons' responses are plain r²SCAN's. The spectrum is of independent electrons on a finer mesh, with the empty bands raised by HSE06's shift. Tauc's line is fitted where α is 100,000 to 400,000 per cm. The index is at 1550 nm, from that spectrum alone. The index leaves out the defects' absorption, below the Tauc gap or under 0.25 eV in r²SCAN. A nearly gapless cell's index can be a fifth from the others'.", "check_against_measurements": {"summary": "Against measurements on chalcogenide films and glasses, this method's mean error, and its root-mean-square error in a change, were: density 3% low and 4% (32 cases, and 1 with no value); Young's modulus 14% low and 20% (32 cases); index 7% high and 11% (18 cases); dielectric constant κ 4% high and 24% (8 cases, and 2 with no value); Tauc gap 22% low and 29% (27 cases). Over amorphous materials of all sorts, they were 1% high and 2% for 50 bond lengths, and 1% high and 13% for 53 coordination numbers. Between like materials the Tauc gap did no better than predicting no change. There were too few cases to judge dielectric constant κ. No formation energy or thermal conductivity was compared.", "properties": {"density": {"bar": "met", "least_change_taken_as_resolved": "10%"}, "Young's modulus": {"bar": "missed, with an error in a change of 20%, against a bar of 13% and 44% for predicting no change", "least_change_taken_as_resolved": "22%"}, "refractive index": {"bar": "missed, with an error in a change of 11%, against a bar of 3.5% and 22% for predicting no change", "least_change_taken_as_resolved": "13%"}, "mean bond length": {"bar": "missed, with an error in a change of 2.7% among films, against a bar of 2% and 22% for predicting no change", "least_change_taken_as_resolved": "4%"}, "mean coordination number": {"bar": "missed, with an error in a change of 13% (15% among films), against a bar of 10% and 69% for predicting no change", "least_change_taken_as_resolved": "17%"}}, "failed": {"Tauc gap, between like materials": "an error in a change of 29%, against a bar of 9% and 24% for predicting no change"}}, "atoms_in_the_cell": {"As": 8, "Si": 22, "Te": 70}, "density_g_per_cm3": 4.828, "youngs_modulus_gpa": 19.932, "mean_coordination": 2.6, "mean_bond_length_angstrom": 2.602, "formation_energy_ev_per_atom": 0.053, "refractive_index": 3.726, "tauc_gap_ev": 0.851, "bulk_modulus_gpa": 15.485, "shear_modulus_gpa": 7.753, "hse06_gap_between_levels_at_gamma_ev": 0.556, "failures": ["It gave no response to a field. The electrons didn't reach self-consistency."], "structure_from_the_learned_potential": {"cubic_cell_side_angstrom": 15.036, "positions_angstrom": {"As": [[6.307, 6.242, 4.937], [10.756, 5.141, 0.028], [2.207, 11.871, 11.211], [12.774, 0.372, 9.59], [8.095, 5.141, 8.315], [12.688, 6.678, 14.953], [6.231, 4.55, 13.467], [12.841, 4.76, 3.552]], "Si": [[5.601, 4.893, 3.114], [3.124, 8.435, 10.409], [9.814, 8.778, 7.911], [6.103, 10.831, 8.896], [9.905, 9.399, 1.432], [2.11, 12.451, 13.507], [14.669, 7.847, 4.233], [14.237, 3.498, 0.402], [6.71, 4.445, 6.453], [11.045, 12.805, 3.278], [4.613, 13.229, 6.216], [13.882, 5.493, 1.59], [9.942, 8.947, 10.256], [11.096, 14.988, 5.607], [3.242, 5.556, 11.658], [1.354, 9.639, 11.363], [3.875, 12.063, 2.846], [11.511, 12.833, 14.41], [3.091, 4.605, 5.747], [7.82, 8.393, 11.043], [0.965, 0.118, 11.236], [11.566, 2.115, 8.473]], "Te": [[9.584, 10.745, 3.54], [0.36, 1.73, 3.763], [0.8, 8.668, 13.635], [2.428, 6.249, 9.379], [2.754, 0.71, 2.8], [12.587, 12.985, 5.285], [6.526, 10.571, 11.359], [12.41, 9.122, 0.959], [12.571, 14.91, 13.528], [0.883, 6.769, 2.319], [5.06, 6.436, 1.176], [4.636, 3.493, 11.649], [0.689, 4.473, 6.36], [7.232, 14.51, 11.803], [4.508, 12.278, 14.322], [12.848, 12.644, 1.527], [1.591, 3.433, 14.64], [4.475, 7.65, 12.422], [8.495, 3.154, 5.318], [6.188, 14.674, 4.91], [9.122, 1.459, 8.711], [9.777, 14.089, 7.555], [3.324, 3.828, 3.347], [12.281, 2.14, 6.066], [5.631, 13.83, 2.273], [10.842, 0.411, 11.415], [6.487, 6.854, 9.505], [0.419, 11.16, 14.825], [4.422, 10.98, 5.063], [14.931, 10.321, 3.895], [4.667, 14.782, 12.77], [3.735, 10.075, 1.342], [1.614, 0.943, 7.614], [8.495, 3.53, 12.495], [1.484, 14.898, 13.734], [8.373, 7.422, 13.295], [5.774, 13.314, 8.488], [0.93, 5.227, 12.629], [12.49, 3.649, 13.61], [14.943, 12.975, 10.512], [9.144, 13.082, 0.179], [8.586, 10.375, 14.48], [8.023, 10.46, 7.249], [11.578, 4.268, 9.724], [7.185, 3.086, 2.375], [9.855, 15.026, 3.397], [14.398, 9.667, 9.785], [4.628, 3.311, 7.31], [12.219, 7.212, 4.27], [13.74, 7.045, 10.386], [8.468, 1.056, 13.69], [9.482, 6.57, 6.593], [10.577, 11.39, 10.648], [12.0, 9.499, 6.988], [12.166, 6.505, 7.931], [11.954, 10.723, 13.026], [3.892, 6.995, 5.599], [0.459, 10.447, 6.6], [3.855, 9.76, 8.369], [13.726, 1.344, 1.611], [10.672, 3.985, 2.389], [1.646, 13.183, 2.463], [0.603, 7.495, 6.563], [14.439, 2.044, 10.76], [5.362, 2.824, 0.188], [2.102, 13.561, 6.452], [6.35, 8.695, 2.039], [3.1, 0.534, 9.982], [8.947, 7.225, 2.137], [11.146, 7.347, 11.845]]}}, "structure_relaxed_by_dft": {"cubic_cell_side_angstrom": 15.17, "positions_angstrom": {"As": [[6.228, 6.504, 4.751], [10.957, 5.203, 15.148], [2.289, 12.083, 11.121], [12.686, 0.336, 9.681], [8.215, 5.18, 8.19], [12.845, 6.77, 15.118], [6.519, 4.645, 13.061], [13.001, 4.756, 3.572]], "Si": [[5.634, 5.029, 2.957], [3.256, 8.382, 10.352], [9.89, 9.012, 8.144], [6.223, 10.855, 9.082], [10.063, 9.332, 1.768], [2.008, 12.578, 13.465], [14.835, 8.005, 4.268], [14.425, 3.553, 0.406], [6.655, 4.756, 6.344], [11.197, 12.861, 3.431], [4.542, 13.257, 6.373], [14.048, 5.542, 1.61], [9.971, 9.07, 10.471], [11.134, 15.117, 5.754], [3.295, 5.263, 11.542], [1.628, 9.777, 11.34], [3.892, 12.114, 2.977], [11.289, 13.02, 14.781], [3.038, 4.749, 5.507], [7.9, 8.478, 11.328], [0.876, 0.108, 11.236], [11.581, 2.185, 8.591]], "Te": [[9.722, 10.83, 3.754], [0.468, 1.657, 3.737], [1.695, 8.891, 13.713], [2.296, 6.216, 9.414], [2.911, 0.691, 2.823], [12.624, 13.076, 5.531], [6.455, 10.578, 11.578], [12.529, 9.139, 1.18], [12.498, 14.866, 13.634], [0.877, 6.891, 2.372], [5.498, 6.318, 0.783], [4.91, 3.341, 11.399], [0.62, 4.614, 6.114], [7.147, 14.72, 12.09], [4.382, 12.566, 14.43], [12.892, 12.721, 1.576], [1.663, 3.479, 14.802], [4.451, 7.408, 12.411], [8.427, 3.379, 5.231], [6.436, 14.403, 5.177], [9.109, 1.62, 8.804], [9.763, 14.344, 7.732], [3.329, 3.92, 3.133], [12.334, 2.121, 6.178], [5.712, 13.85, 2.519], [10.792, 0.399, 11.538], [6.865, 6.396, 10.209], [0.268, 11.119, 14.581], [4.189, 11.018, 5.242], [0.08, 10.464, 4.03], [4.586, 15.08, 13.038], [3.825, 10.152, 1.396], [1.711, 1.122, 7.638], [8.742, 3.376, 12.469], [1.281, 14.995, 13.743], [8.491, 7.59, 13.63], [5.488, 13.245, 8.766], [1.03, 4.856, 12.475], [12.686, 3.735, 13.718], [15.136, 13.113, 10.336], [8.972, 13.277, 0.484], [8.643, 10.311, 14.9], [8.225, 10.802, 7.508], [11.677, 4.43, 9.625], [7.296, 3.183, 2.496], [9.955, 15.065, 3.498], [14.504, 9.719, 10.257], [4.583, 3.576, 7.167], [12.375, 7.206, 4.402], [13.733, 7.02, 10.367], [8.42, 1.098, 13.992], [9.514, 6.909, 6.768], [10.504, 11.519, 10.955], [12.178, 9.687, 7.249], [12.672, 6.8, 7.514], [11.459, 10.734, 13.504], [3.749, 7.154, 5.247], [0.32, 10.528, 6.82], [4.61, 9.066, 8.325], [13.912, 1.391, 1.605], [10.868, 4.03, 2.341], [1.728, 13.314, 2.514], [0.502, 7.582, 6.698], [14.42, 1.979, 10.785], [5.513, 3.393, 0.003], [2.095, 13.836, 6.483], [6.494, 9.063, 1.83], [3.043, 0.67, 10.046], [8.994, 7.219, 2.318], [11.229, 7.354, 11.848]]}}, "run_times": ["melt and quench on a learned NEP in LAMMPS, and an anneal on PET-MAD-S 1.6, 6 runs (100 atoms): 736 to 1,353 s each on 4 vCPUs (AMD EPYC).", "r²SCAN+rVV10 relaxation in VASP, 6 runs (100 atoms): 618 to 2,383 s each on 16 vCPUs (AMD EPYC, Intel Xeon).", "r²SCAN response to a field in VASP, with no result, 2 runs: 90 to 13,207 s each on 16 vCPUs (AMD EPYC, Intel Xeon).", "r²SCAN+rVV10 elastic constants in VASP, 6 runs (100 atoms): 852 to 1,643 s each on 16 vCPUs (AMD EPYC, Intel Xeon).", "HSE06 levels in VASP, 4 runs (100 atoms): 161 to 282 s each on 16 vCPUs (AMD EPYC, Intel Xeon).", "r²SCAN optical spectrum in VASP, 4 runs (100 atoms): 482 to 1,272 s each on 16 vCPUs (AMD EPYC, Intel Xeon).", "r²SCAN response to a field in VASP, 2 runs (100 atoms): 1,967 to 2,248 s each on 16 vCPUs (Intel Xeon).", "r²SCAN+rVV10 force constants in VASP, 2 runs (100 atoms): 687 to 1,129 s each on 16 vCPUs (AMD EPYC)."]}